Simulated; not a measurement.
{"formula": "MnSe", "space_group": "P6_3/mmc", "property": "band gap", "method": {"name": "HSE06, without phonons or spin–orbit coupling", "program": "dft", "known_error": "In our tests on eight chalcogenides of divalent manganese, HSE06 missed the measured gap by 0.3 eV on average, and was about 1 eV too narrow in the one oxide."}, "notes": ["HSE06's band edges were sought on its k-mesh, at points where the ground state's bands lie at or near their edges, and where its own levels pointed to a narrower gap. So a place that symmetry doesn't fix is usually taken from those bands, and is only rough.", "Coordinates of k are in the reciprocal axes of the conventional cell.", "The remaining notes are on the crystal's structure and ground state.", "A real form can lie above another if it is made at high pressure or temperature. DFT can also misrank two forms, as r²SCAN puts rutile above anatase, and hcp Co above bcc.", "The competing phase MnSe in space group F-43m has its ions in tetrahedra, and isn't the usual form, which is rock salt.", "r²SCAN can choose the wrong magnetic order, or give one to a crystal that really has none."], "structure": {"cell": {"a": 3.812, "c": 6.272}, "sites": [["Mn", "2a", 0, 0, 0], ["Se", "2c", "1/3", "2/3", 0.25]], "relaxed_in": "r²SCAN", "starting_structure": "a calculated one from the Materials Project"}, "values": {"band_gap_eV": 2.11, "gap_type": "indirect", "valence_top_at": "A", "conduction_bottom_at": "near k = (0.47, 0, 0.39)", "least_direct_gap_eV": 2.65, "least_direct_gap_at": "A"}, "measured": ["Measured on MnSe (NaCl type, Fm-3m): band gap 2.5 eV.", "Measured on MnSe (F-43m): band gap 3.4 eV (film)."], "ground_state": {"method": "r²SCAN", "program": "dft", "energy_above_hull_meV_per_atom": 14, "band_gap_eV": 1.14, "magnetic_order": "antiferromagnetic"}, "notes_on_the_results": {"notes": ["The remaining notes are on the crystal's structure and ground state.", "The crystal lies 14 meV per atom above another structure of this formula, a measured one (COD 1010117) in space group F-43m."]}, "run_times": {"this_property": ["HSE06 single point with band energies (4 atoms, 144 k-points, bands at 2 k-points, spin-polarised): 24 s on 16 vCPUs (AMD EPYC)."]}}